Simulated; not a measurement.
{"formula": "Fe2MnAl", "space_group": "P4/mmm", "property": "optical response and colour of a metal", "method": {"name": "r²SCAN", "program": "dft", "known_error": "In our tests on 21 metals, its reflectance near 633 nm missed the measured one by 4 percentage points in the median, but by 19 to 28 in copper, TiN and AuAl₂, and in an earlier test by 38 in VN."}, "notes": ["The spectrum is that of independent particles, without local fields or spin–orbit coupling. The free electrons' damping isn't calculated, but taken as 0.1 eV. The transitions between bands are smeared by 0.1 eV, and their lifetimes, which would smooth peaks and dips, are left out.", "A reflectance is a flat surface's at normal incidence, and the colour is that of its mirror reflection in daylight. They and ε are means over polarisations. The film is free-standing and has that mean ε, and the sunlight is AM1.5G. The sphere is far smaller than the wavelength, and a value for a range is a mean over photon energy.", "These are the figures of the magnetic order that is given, and can change much with that order. The plasma energy and colour can be far off if the moments are false.", "The lowest plasmon is taken as the first energy at which ε₁ rises through zero with an ε₂ under 2, or under 5 if that zero is sharp. The strongest peak of energy loss can lie far higher. Over 8 eV ε₁ often grazes zero, so the plasmon can be many eV wide, and another zero could have counted. Its energy hasn't been tested against measurement.", "The remaining notes are on the crystal's structure and ground state.", "r²SCAN puts the magnetic metals Cr, Fe and Co too low in energy beside many of their compounds, so one that has been made can seem unstable, most of all where that element is among its competing phases.", "r²SCAN can give a metal moments that are too large, or that the real one lacks, and can choose the wrong order."], "caution": "The crystal's structure or ground state is in some doubt; see the notes after the results.", "structure": {"cell": {"a": 3.583, "c": 3.929}, "sites": [["Fe", "2e", 0, 0.5, 0.5], ["Mn", "1a", 0, 0, 0], ["Al", "1c", 0.5, 0.5, 0]], "relaxed_in": "r²SCAN", "starting_structure": "a calculated one from the Open Quantum Materials Database"}, "values": {"unscreened_plasma_energy_of_free_electrons_eV": 3.8, "least_unscreened_plasma_energy_over_polarisations_eV": 3.38, "polarisation_of_plasmon_and_onset": "across c", "lowest_plasmon_eV": 18.53, "interband_onset_eV": null, "reflectance_percent": {"450 nm": 54, "550 nm": 58, "633 nm": 61, "650 nm": 61}, "permittivity_at_633_nm": {"ε1": -5.0, "ε2": 23}, "interband_ε2": {"0.5 eV": 43, "0.75 eV": 43, "1 eV": 51, "1.25 eV": 44, "1.5 eV": 31, "2 eV": 23, "3 eV": 12, "5 eV": 6.5}, "plasmonic_quality_−ε1/ε2_at_633_nm": 0.21, "colour_CIELAB": {"L*": 81, "a*": 1, "b*": 4, "C*": 4}, "sunlight_absorbed_by_an_opaque_piece_percent": 39, "daylight_through_a_10_nm_film_percent": 22, "width_of_hyperbolic_range_eV": 0.0, "absorption_of_a_small_sphere_in_water_um2_per_um3": {"400 to 700 nm": 16, "700 to 1350 nm": 4.0}, "mean_interband_ε2_from_800_to_2500_nm": 43}, "ground_state": {"method": "r²SCAN", "program": "dft", "energy_above_hull_meV_per_atom": 37, "magnetic_order": "ferromagnetic"}, "notes_on_the_results": {"notes": ["The free electrons' plasma energy is 3.80 eV (4.0 across c and 3.4 along c). The plasmon is given for light polarised across c, where the crystal conducts best. That polarisation's ε₁ first rises through zero at 0.63 eV, but with an ε₂ of 50 that is too damped to count as a plasmon. The lowest zero that is sharp, or has little loss, is the plasmon at 18.53 eV.", "Up to 8 eV, the mean ε₂ of the transitions between bands has a local peak of 51 at 1.0 eV. For light polarised across c, the ε₂ of the transitions between bands is already over 1 at 0.3 eV, the lowest energy that is looked at, so no onset is given. A clear window, in which it stays under 1 just above the plasmon, is looked for only where the plasmon lies under 5 eV.", "The absorption of a small sphere of it in water has no strong, clear peak between 0.5 and 5 eV, but rises to 76 μm² per μm³ by 5 eV. The sphere's plasmon needs ε₁ near −3.5 and a small ε₂.", "From 5.97 eV to 7.32 eV, ε₁ is negative for one polarisation and positive for another, and that is the widest of several such stretches. But to count as hyperbolic it has to be larger in size than ε₂ in both, and no such range is 0.05 eV wide. Within that stretch it comes nearest at 6.16 eV, where ε is −0.98 + 5.8i across c and 0.78 + 4.5i along c.", "The remaining notes are on the crystal's structure and ground state.", "The crystal's relaxation moved far from the starting structure.", "Another structure of this formula, one from the Materials Project in space group F-43m, lies 23 meV per atom below the crystal."]}, "run_times": {"this_property": ["r²SCAN single point with independent-particle optics (4 atoms, 4,056 k-points, 2,028-point k-mesh for the optics, 63 bands, k·p interpolation between the k-points, spin-polarised): 2.0 min on 4 vCPUs (AMD EPYC)."]}}